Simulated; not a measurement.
{"formula": "Co3SnB", "space_group": "Pm-3m", "property": "orbital make-up of the electronic states", "method": {"name": "r²SCAN, with Löwdin's projections of the states", "program": "our DFT code", "known_error": "In our tests on 61 crystals, our DFT code and VASP agreed within 0.05 eV on a centre and 1 point on a share nine times in ten, but another choice of orbitals often changes a share by 10 to 60% of itself, and typically moves a centre by 0.1 eV, or by 0.3 for an early metal's d and 0.7 for a metal's p."}, "notes": ["Our DFT code projects the states on free atoms' orbitals, made orthogonal by Löwdin's method, and our own script averages over energy, so counts and shares are approximate.", "A shell's centre is the mean energy of the middle 80% of its filled states, over all its element's atoms, and its marks are the means around their 10% and 90% points. Its count includes its share of the bonds, so a formally empty shell has one too.", "Energies are from the Fermi level, and states are counted down to −12 eV, or −17 for Sn 5s, Sn 5p and B 2p. A shell may have gaps between its marks, so its centre is a mean and needn't be a level. Weight in a distant band can pull a mark far out, and the centre too.", "Densities of states are of both spins, and are converged to about 5%, except beside narrow peaks and in dips. Those at the Fermi level are averaged over about 0.1 eV, so beside a steep edge they take in its tail.", "The rest of the states lies in shells that aren't named, such as most elements' outer s, or in no orbital, as between the atoms. Most metals' empty p shells aren't projected on, so their neighbours' counts and shares take in part of that weight.", "These states are calculated without spin–orbit coupling, which would split Sn 5p.", "The remaining notes are on the crystal's structure and ground state.", "r²SCAN puts the magnetic metals Cr, Fe and Co too low in energy beside many of their compounds, so one that has been made can seem unstable, most of all where that element is among its competing phases. r²SCAN puts grey tin, the reference for Sn, about 0.1 eV per atom too far below white tin, the metal (against the real difference in Mehl et al., arXiv:2010.07168). So a metal's formation energy can be about 0.1 eV too high for each Sn atom, as our fit to measured intermetallics also finds, with a wide scatter. That changes its energy above the hull only where elemental Sn is a competing phase.", "r²SCAN can give a metal moments that are too large, or that the real one lacks, and can choose the wrong order."], "structure": {"cell": {"a": 3.857}, "sites": [["Co", "3c", 0, 0.5, 0.5], ["Sn", "1a", 0, 0, 0], ["B", "1b", 0.5, 0.5, 0.5]], "relaxed_in": "r²SCAN", "starting_structure": "a calculated one from the Alexandria database"}, "values": {"filled_shells": {"Co 3d": {"electrons_per_atom": 7.9, "centre_eV": -2.31, "lower_mark_eV": -4.7, "upper_mark_eV": -0.8}, "Sn 5s": {"electrons_per_atom": 1.4, "centre_eV": -8.58, "lower_mark_eV": -10.7, "upper_mark_eV": -5.1}, "Sn 5p": {"electrons_per_atom": 2.8, "centre_eV": -4.31, "lower_mark_eV": -7.7, "upper_mark_eV": -2.2}, "B 2p": {"electrons_per_atom": 2.7, "centre_eV": -4.81, "lower_mark_eV": -7.6, "upper_mark_eV": -2.4}}, "states_at_the_fermi_level_per_eV_per_atom": 0.39, "mean_states_per_eV_per_atom_in_ranges_from_the_fermi_level": {"−1.5 to 0 eV": 1.13, "−0.3 to 0 eV": 0.36, "0 to 0.3 eV": 0.41, "0 to 1.5 eV": 0.57}, "shares_at_the_fermi_level_percent": {"Co 3d": 80, "B 2p": 7, "Sn 5p": 7, "Sn 5s": 1, "the rest": 4}, "states_at_the_fermi_level_per_eV_per_atom_of_its_element": {"Co 3d": 0.52, "Sn 5s": 0.027, "Sn 5p": 0.14, "B 2p": 0.15}}, "ground_state": {"method": "r²SCAN", "program": "our DFT code", "energy_above_hull_meV_per_atom": 136, "magnetic_order": "ferromagnetic"}, "notes_on_the_results": {"notes": ["Within 1.5 eV of the Fermi level the density of states, per eV and atom and averaged over about 0.1 eV, is highest (2.30) at the lower end of that range. Within 1.5 eV of the Fermi level it is lowest (0.35) at −0.35 eV."]}, "run_times": {"this_property": ["Our DFT code, r²SCAN single point with density of states (5 atoms, 9×9×9 k-mesh, 17×17×17 k-mesh for the density of states, spin-polarised): 24 s on 4 vCPUs (AMD EPYC)."]}}